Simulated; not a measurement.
{"formula": "BaGeO3", "space_group": "C2/c", "property": "point defect", "of": {"defect": "K on Ba's site", "site": ["Ba", "4c", 0.25, 0.25, 0]}, "method": {"name": "DD-RSH-CAM supercell at one k-point, with the atoms held where r²SCAN left them after a search in PBEsol, and corrected for its size", "program": "VASP 6.6.1, with our DFT code for the band gap and the permittivities, and pydefect 0.10.1 for the correction", "known_error": "Four deep acceptors' levels were 0.4 to 1.2 eV deeper than measured."}, "notes": ["Charges from +1 to −1 were calculated, in a supercell of 90 atoms whose images lie 11.7 Å apart. There, at one mean-value k-point, away from Γ, VASP relaxed eleven defect structures with PBEsol, and then, with r²SCAN, the best at each charge that the defect held. A relaxation stops, often at its first step in the second functional, once it is predicted to gain under 4 meV more in the first or 8 meV in the second, and that gain is counted. One that runs out of steps may have up to 50 meV left. The size correction (after Kumagai and Oba) uses a static permittivity of 7.2 to 8.8 by axis. Of two sites it is on the one that is lowest at a charge of −1, by 0.01 eV in PBEsol. Its other charges were started only there, and on another site its levels may differ.", "VASP then ran DD-RSH-CAM on four of the defect's structures and on the perfect cell, with the atoms held. Those are the states that were stable in r²SCAN or might become so, and the hybrid hasn't tested any other charge. The valence-band top is the perfect cell's highest level, moved by r²SCAN's step from its k-point to the true top, and the gap of 7.7 eV is DD-RSH-CAM's by our DFT code. DD-RSH-CAM's share of exact exchange falls from 100% at short range to 34% at long range, which is the inverse of the crystal's electronic permittivity, and is half way between at 0.4 Å.", "This K has no valence electron left to give once the defect's charge is −1, so at +1 the further holes are on the host's atoms. Only the nearest neighbours are listed, so longer bonds may be left out.", "The remaining notes are on the crystal's structure and ground state.", "The gap in r²SCAN is typically 20 to 30% too narrow, by our tests."], "caution": "Some of these results are doubtful; see the notes after them.", "values": {"host_band_gap_eV": 7.74, "stable_charges": [1, 0, -1], "further_charges_may_be_stable": true, "transition_levels": [{"charges": "+1/0", "above_valence_band_eV": 0.67, "below_conduction_band_eV": 7.07}, {"charges": "0/-1", "above_valence_band_eV": 2.72, "below_conduction_band_eV": 5.02}]}, "structure": {"cell": {"a": 13.221, "b": 7.651, "c": 11.681, "beta": 111.69}, "sites": [["Ba", "4c", 0.25, 0.25, 0], ["Ba", "8f", 0.0869, 0.2404, 0.4993], ["Ge", "4e", 0, 0.8319, 0.25], ["Ge", "8f", 0.1243, 0.4577, 0.2468], ["O", "4e", 0, 0.3635, 0.25], ["O", "8f", 0.0479, 0.069, 0.8919], ["O", "8f", 0.1093, 0.3078, 0.7484], ["O", "8f", 0.1253, 0.409, 0.1037], ["O", "8f", 0.2212, 0.4085, 0.3885]], "relaxed_in": "r²SCAN", "starting_structure": "a calculated one from the Alexandria database"}, "ground_state": {"method": "r²SCAN", "program": "our DFT code", "energy_above_hull_meV_per_atom": 0, "magnetic_order": "none"}, "notes_on_the_results": {"notes": ["As the Fermi level rises through the gap, the defect's charge goes from +1 to 0, then −1. (+1/0) lies 0.67 eV above the valence-band top and 7.07 eV below the conduction-band bottom. (0/−1) lies 2.72 eV above the valence-band top and 5.02 eV below the conduction-band bottom.", "Counting from the valence-band top, the study from r²SCAN's energies, in HSE06's gap of 5.4 eV, has (0/−1) at 1.52 eV. That puts (0/−1) 3.89 eV below HSE06's conduction-band bottom. That study's energy at a charge of 0 isn't plain r²SCAN's, whose self-interaction tends to spread a carrier. The trapped hole's energy is taken from its orbital, as calculated in the same structure without that carrier.", "At a charge of −1, it has 8 O at 2.72 to 3.06 Å, where Ba had 8 O at 2.67 to 2.88 Å. At a charge of 0, with one unpaired electron and 92% of the atoms' spin on one O, it has 8 O at 2.60 to 3.03 Å, where Ba had 8 O at 2.67 to 2.88 Å. At a charge of +1, it has 8 O at 2.60 to 3.07 Å, where Ba had 8 O at 2.67 to 2.88 Å, and 2 O atoms have moved 1.0 Å off their sites, and two O have formed a bond of 1.56 Å.", "At a charge of 0, DD-RSH-CAM leaves a force of 1.1 eV/Å, net of any in the perfect cell, on an atom, so that state might gain up to some tenths of an eV by relaxing. With self-interaction taken out, the study in r²SCAN traps a hole 1.52 eV from the valence-band top, at a charge of 0. Methods can differ by half an eV or more on such a carrier, even on one structure.", "No starting structure put a second hole into the first one's distortion, so a state with two may lie lower than any here, which would deepen its level or add one.", "In the study in r²SCAN, the last hole at a charge of +1 is bound hardly more deeply, if at all, than one that traps itself in the perfect crystal, which gains 0.85 eV with its self-interaction avoided. So it may belong or pass to the host, and that charge may not be stable. In our tests on nine oxides of Zn, Cd or main-group metals, DD-RSH-CAM's gap was always wider than the measured one, by 0.7 eV on average. So this gap may be too wide, and levels may lie nearer one edge or both than is given."]}, "run_times": {"this_property": ["Our DFT code, r²SCAN DFPT permittivity and Born charges with their ground state (30 atoms, 18 k-points, further k-points of its own for the field's response): 48 s on 16 vCPUs (AMD EPYC).", "Our DFT code, RPA@r²SCAN dielectric matrix at one q-point with its ground state (30 atoms, 1 k-point, 2,290 empty bands, 100 eV screening cutoff): 57 s on 16 vCPUs (AMD EPYC).", "Our DFT code, DD-RSH-CAM single point (30 atoms, 15 k-points): 5.1 min on 16 vCPUs (Intel Xeon).", "Our DFT code, DD-RSH-CAM's screened stand-in single point with band energies (30 atoms, 15 k-points, bands at 1 k-point): 11 min on 16 vCPUs (Intel Xeon).", "Our DFT code, r²SCAN single point (30 atoms, 18 k-points): 13 s on 4 vCPUs (AMD EPYC).", "Our DFT code, HSE06 single point with band energies (30 atoms, 15 k-points, bands at 1 k-point): 3.1 min on 16 vCPUs (AMD EPYC).", "Our DFT code, r²SCAN single point with band energies (30 atoms, 42 k-points, bands at 4 k-points): 9 s on 16 vCPUs (AMD EPYC).", "Our DFT code, r²SCAN DFPT Γ-point phonons, permittivity and Born charges with their ground state (30 atoms, 18 k-points, further k-points of its own for the field's response): 1.8 min on 16 vCPUs (AMD EPYC).", "pydefect, finite-size charge corrections, 19 runs: 2 to 3 s each on 4 vCPUs (AMD EPYC), summing to 47 s.", "Its runs, timed or not, include those on the perfect crystal, and the semilocal search for the defect's structures."]}}